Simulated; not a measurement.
{"formula": "PdPtBi", "space_group": "C2/m", "property": "electric field gradients and quadrupole couplings", "method": {"name": "r²SCAN", "program": "our DFT code", "known_error": "These runs use's own PAW data, which differ from the ground state's."}, "notes": ["Spin–orbit coupling is left out, which can move the gradients at and beside Pt and Bi. In our tests it moved some heavy elements' by next to nothing, and Bi's in Bi₂Se₃ by over half.", "We haven't compared a gradient at Pt with measurement, so the known error doesn't cover it."], "caution": "Some of these results are doubtful; see the notes after them.", "values": {"sites": {"Pd": {"Vzz_1e21_V_per_m2": 4.78, "asymmetry": 0.89, "isotope": "105Pd", "quadrupole_coupling_size_MHz": 76.3, "highest_NQR_line_MHz": 20.5}, "Pt": {"Vzz_1e21_V_per_m2": -1.52, "asymmetry": 0.67}, "Bi": {"Vzz_1e21_V_per_m2": -5.26, "asymmetry": 0.9, "Vzz_axis": "along b", "isotope": "209Bi", "quadrupole_coupling_size_MHz": 53.7, "highest_NQR_line_MHz": 8.32}}}, "structure": {"cell": {"a": 8.808, "b": 4.178, "c": 6.858, "beta": 107.08}, "sites": [["Pd", "4i", 0.1265, 0, 0.4186], ["Pt", "4i", 0.4077, 0, 0.2929], ["Bi", "4i", 0.3109, 0, 0.8312]], "relaxed_in": "r²SCAN", "starting_structure": "a calculated one from the Alexandria database"}, "ground_state": {"method": "r²SCAN", "program": "our DFT code", "energy_above_hull_meV_per_atom": 39, "magnetic_order": "none"}, "notes_on_the_results": {"notes": ["The gradients are for atoms at rest. Vzz is the tensor's principal value of largest size. A coupling is the size of eQVzz/h, for the isotope's tabulated quadrupole moment Q (Stone, IAEA, INDC(NDS)-0833, 2021, and for Bi arXiv:2503.19488).", "By Löwdin's projections in our DFT code, Bi's p orbital along the axis of Vzz holds 1.01 electrons, and the two across it 1.01 each on average. These counts move charge from anions to cations, so they compare only between sites with like neighbours, and to about 0.03 electron. In our tests an imbalance of under 0.2 electron followed the gradient poorly.", "The gradient at Pd and Pt is what is left of large parts that cancel. In our repeats of gradients over 0.3 × 10²¹ V/m² that passed our other checks, our DFT code's and VASP's sizes differed by over a quarter at 3 of 36 sites of Pd.", "At Pd and Pt, a coarser mesh of k-points may change the gradient by up to a quarter, or by 0.04 × 10²¹ V/m² where it is small.", "Where the asymmetry is near 1, Vzz's sign and axis say little."]}, "run_times": {"this_property": ["Our DFT code, r²SCAN single point with electric field gradients (6 atoms, 3,200 k-points): 36 s on 16 vCPUs (Intel Xeon).", "Our DFT code, r²SCAN single point with electric field gradients on a coarser k-mesh as a check (6 atoms, 1,600 k-points): 83 s on 4 vCPUs (Intel Xeon).", "Our DFT code, r²SCAN single point (6 atoms, 720 k-points): 38 s on 4 vCPUs (AMD EPYC).", "Together these used 18 vCPU-minutes."]}}